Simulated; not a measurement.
{"formula": "Fe3OF7", "space_group": "Cc", "property": "electric field gradients and quadrupole couplings", "method": {"name": "r²SCAN+U (U = 2.5 eV on Fe)", "program": "dft", "known_error": "In our tests on 74 crystals, none a known magnet or with a U, 83 quadrupole couplings lay typically 10% from the measured ones, but small ones can be far off, and in four salts with nearly degenerate d orbitals Fe's Mössbauer splittings were mostly 1.6 to 3 times too large."}, "notes": ["The gradients are for atoms at rest. Vzz is the tensor's principal value of largest size. A coupling is the size of eQVzz/h, for the isotope's tabulated quadrupole moment Q (Stone, IAEA, INDC(NDS)-0833, 2021). A site's number counts its element's sites in the structure's order.", "The gradients are those of the magnetic state, whose order, uneven filling of the orbitals or slight distortion can give a site a gradient or an asymmetry that the structure's symmetry forbids. Where it makes a site's atoms differ, the largest is given. An NQR line leaves out the hyperfine field of that order, which would split it.", "The remaining notes are on the crystal's structure and ground state.", "In our tests on five chlorides and bromides, the gap in r²SCAN with a U was up to 1.5 eV too narrow. We have tested no fluoride, whose gap may be several eV too narrow.", "r²SCAN+U can choose the wrong magnetic order, or give one to a crystal that really has none."], "caution": "Some of these results are doubtful; see the notes after them.", "structure": {"cell": {"a": 10.692, "b": 5.72, "c": 10.39, "beta": 109.52}, "sites": [["Fe", "4a", 0, 0.0057, 0], ["Fe", "4a", 0.002, 0.2815, 0.2654], ["Fe", "4a", 0.2429, 0.2288, 0.5051], ["O", "4a", 0.1082, 0.0379, 0.3885], ["F", "4a", 0.0913, 0.2432, 0.1324], ["F", "4a", 0.1237, 0.2288, 0.6147], ["F", "4a", 0.1318, 0.4831, 0.3874], ["F", "4a", 0.366, 0.0243, 0.6397], ["F", "4a", 0.3676, 0.263, 0.4061], ["F", "4a", 0.3813, 0.4673, 0.6254], ["F", "4a", 0.3928, 0.2605, 0.8822]], "relaxed_in": "r²SCAN+U (U = 2.5 eV on Fe)", "starting_structure": "a calculated one from the Alexandria database"}, "values": {"sites": {"Fe1": {"Vzz_1e21_V_per_m2": -5.53, "asymmetry": 0.74}, "Fe2": {"Vzz_1e21_V_per_m2": -5.2, "asymmetry": 0.97}, "Fe3": {"Vzz_1e21_V_per_m2": -6.28, "asymmetry": 0.62}, "O": {"Vzz_1e21_V_per_m2": -2.78, "asymmetry": 0.24, "Vzz_axis": "at 62° to its shortest bond (to Fe)", "isotope": "17O", "quadrupole_coupling_size_MHz": 1.72, "highest_NQR_line_MHz": 0.51}, "F1": {"Vzz_1e21_V_per_m2": 7.7, "asymmetry": 0.87}, "F2": {"Vzz_1e21_V_per_m2": -6.9, "asymmetry": 0.79}, "F3": {"Vzz_1e21_V_per_m2": -6.73, "asymmetry": 0.89}, "F4": {"Vzz_1e21_V_per_m2": 7.25, "asymmetry": 0.94}, "F5": {"Vzz_1e21_V_per_m2": 7.55, "asymmetry": 0.86}, "F6": {"Vzz_1e21_V_per_m2": -4.41, "asymmetry": 0.12}, "F7": {"Vzz_1e21_V_per_m2": -6.6, "asymmetry": 0.75}}}, "ground_state": {"method": "r²SCAN+U", "program": "dft", "energy_above_hull_meV_per_atom": 149, "magnetic_order": "antiferromagnetic"}, "notes_on_the_results": {"notes": ["By Löwdin's projections, O's p orbital along the axis of Vzz holds 1.72 electrons, and the two across it 1.69 each on average. These counts move charge from anions to cations, so they compare only between sites with like neighbours, and to about 0.03 electron. In our tests an imbalance of under 0.2 electron followed the gradient poorly.", "Where the asymmetry is near 1, Vzz's sign and axis say little."]}, "run_times": {"this_property": ["r²SCAN+U single point with electric field gradients (22 atoms, 144 k-points, spin-polarised): 87 s on 16 vCPUs (AMD EPYC).", "r²SCAN+U single point (22 atoms, 144 k-points, spin-polarised): 1.7 min on 16 vCPUs (AMD EPYC).", "Together these used 51 vCPU-minutes."]}}